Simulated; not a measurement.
{"formula": "Ba3SrCa2S6", "space_group": "C2/m", "property": "large polarons", "method": {"name": "r²SCAN+rVV10, by Fröhlich's model and Feynman's solution of it, from the band masses, the Born charges and the vibrations at Γ, with the response to a field in r²SCAN", "program": "dft", "known_error": "In our tests on six simple semiconductors and halides, the electrons' coupling lay within 20% of the value that follows from measurements in five (listed by Devreese, arXiv:cond-mat/0004497) and was half of it in CuCl (whose measured phonon we took from memory), and holes, edges of d or f bands and compounds of Pb, Bi or Po weren't tested."}, "notes": ["Masses are in electron masses, at the polar phonons' energy from each band edge, and α is the Fröhlich coupling. The model leaves out short-range forces, which can trap a carrier whatever its α.", "Here k is in the reciprocal vectors of the cell that is given.", "The remaining notes are on the crystal's structure and ground state.", "The gap in r²SCAN+rVV10 is typically 20 to 30% too narrow, by our tests."], "values": {"electron_frohlich_coupling": null, "electron_polaron_binding_meV": null, "electron_polaron_mass_m_e": null, "hole_frohlich_coupling": 2.37, "hole_polaron_binding_meV": 87, "hole_polaron_mass_m_e": 1.4, "mean_longitudinal_polar_phonon_meV": 35}, "structure": {"cell": {"a": 7.446, "b": 12.893, "c": 7.492, "beta": 109.36}, "sites": [["Ba", "2a", 0, 0, 0], ["Ba", "4g", 0, 0.3343, 0], ["Sr", "2d", 0, 0.5, 0.5], ["Ca", "4h", 0, 0.167, 0.5], ["S", "4i", 0.2341, 0, 0.726], ["S", "8j", 0.2463, 0.3293, 0.727]], "relaxed_in": "r²SCAN+rVV10", "starting_structure": "a calculated one from the Alexandria database"}, "ground_state": {"method": "r²SCAN+rVV10", "program": "dft", "energy_above_hull_meV_per_atom": 43, "magnetic_order": "none"}, "notes_on_the_results": {"notes": ["ε∞ is 4.53 and ε₀ is 12.0, and 1/ε∞ − 1/ε₀, as a mean over directions, is 0.137. The longitudinal polar modes that screen most lie at about 37 meV.", "Electrons, at the zone-boundary point k = (0.5, 0.5, −0.5): the conductivity mass is 0.44, and α uses ⟨√m⟩² = 0.48. Summed over the polar modes, α is 1.86, and with a mean phonon of 35 meV the length √(ħ/2mω) is 15.0 Å. The polaron is bound by 67.6 meV, and its mass is 0.65. With the band's anisotropy, the coupling adds to the polaron's mass, to first order, as α = 2.07 would in a round band. By direction and band, the masses run from about 0.33 to 1.3 or more, so one mass stands for them only roughly. None of these numbers for the electrons counts as a value, since in r²SCAN+rVV10 another valley at the zone-boundary point k = (0, 1, 0), or a flat stretch of the band, lies within 0.05 eV of their edge, and the model leaves that out.", "Holes, at Γ: the conductivity mass is 0.87, and α uses ⟨√m⟩² = 0.78. Summed over the polar modes, α is 2.37, and with a mean phonon of 35 meV the length √(ħ/2mω) is 11.8 Å. The polaron is bound by 87.0 meV, and its mass is 1.4. By direction and band, the masses run from about 0.35 to 1.1 or more, so one mass stands for them only roughly. The band is no ellipsoid, and by a rough estimate its warping could change the polaron's mass by a tenth to a fifth.", "Each band within 0.12 eV of an edge is calculated out to 0.4 Å⁻¹ from it, and interpolated smoothly between the calculated directions. The conductivity mass is from the carriers' mean squared speed in those bands, by Boltzmann's weights. Their kT is set to two fifths of the phonons' energy, so that a parabolic band's current would be carried at that energy.", "For the coupling and the range of masses, a band is taken as a parabola in each direction, which understates α and the polaron's mass where it flattens further out. Where it doesn't reach the phonons' energy, the parabola is fitted where it comes nearest to that, and is rough. In the coupling, a split-off band counts by its Boltzmann factor at 300 K, or is left out if it's over 0.04 eV away and flat in some direction. A polaron's mass is the conductivity mass times the factor that Feynman's whole solution gives for the ellipsoid that best fits its band."]}, "run_times": {"this_property": ["r²SCAN+rVV10 finite-difference Γ-point phonons with their ground state (12 atoms, 60 k-points): 83 s on 16 vCPUs (AMD EPYC).", "r²SCAN DFPT permittivity and Born charges with their ground state (12 atoms, 60 k-points, further k-points of its own for the field's response): 30 s on 16 vCPUs (Intel Xeon).", "r²SCAN+rVV10 single point with band energies, 2 runs (12 atoms, 3×3×3 k-mesh): 12 s (bands at 105 k-points) and 22 s (bands at 189 k-points) on 16 vCPUs (Intel Xeon).", "r²SCAN+rVV10 single point with band energies, 2 runs (12 atoms, 3×3×3 k-mesh, bands at 5 k-points): 13 s each on 4 vCPUs (Intel Xeon).", "Together these used 41 vCPU-minutes."]}}